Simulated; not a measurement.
{"formula": "SrSiS3", "space_group": "C2/m", "property": "surface energy and band edges", "of": {"face": "(0 0 1)", "termination": "SrS3, with 2 Si at 1.12 Å beneath it as cut"}, "method": {"name": "r²SCAN on a slab, with HSE06 for the band edges that are marked so", "program": "dft", "known_error": "In our tests on ten faces, ionisation energies were on average 0.4 eV off in HSE06 and 0.8 in r²SCAN, and up to 1.1 and 1.7 too low (MgO), and seven faces' affinities 0.3 and 0.4 eV off on average, and up to 0.9 and 1.2; the surface energy is untested."}, "notes": ["The cut breaks 12.0 Sr–S (3.14 to 3.42 Å) bonds per nm², for the two new faces together.", "The slab is bare and stoichiometric. A learned potential (PET-OMat) chose its cut and starting positions, from which r²SCAN relaxed it, with its middle held. A reconstruction may have been missed.", "The remaining notes are on the crystal's structure and ground state.", "The gap in r²SCAN is typically 20 to 30% too narrow, by our tests."], "values": {"surface_energy_J_per_m2": 0.24, "ionisation_energy_eV": 5.32, "electron_affinity_eV": 2.28, "ionisation_energy_hse06_eV": 5.73, "electron_affinity_hse06_eV": 2.1, "gap_at_face_eV": 3.04, "tensile_surface_stress_averaged_over_directions_N_per_m": 0.3, "outer_atoms_move_out_from_slab_middle_A": {"S": 0.09, "Sr": -0.27}}, "structure": {"cell": {"a": 11.305, "b": 8.831, "c": 4.744, "beta": 93.04}, "sites": [["Sr", "4i", 0.203, 0, 0.7487], ["Si", "4g", 0, 0.3315, 0], ["S", "4i", 0.4011, 0, 0.2268], ["S", "8j", 0.1263, 0.2081, 0.2345]], "relaxed_in": "r²SCAN", "starting_structure": "a calculated one from the Alexandria database", "slab": {"atoms": 50, "thickness_A": 23.7, "surface_cell": {"a": 7.17, "b": 7.17, "gamma": 104.0}}}, "ground_state": {"method": "r²SCAN", "program": "dft", "energy_above_hull_meV_per_atom": 41, "magnetic_order": "none"}, "run_times": {"this_property": ["The learned potential PET-OMat, first guess at the structure, which DFT may not use (10 atoms): 9 s on 4 vCPUs (AMD EPYC).", "The learned potential PET-OMat, screening and relaxations of candidate slabs, 3 runs (at most 128 atoms): from 43 s (1 face) to 4.5 min (13 faces) on 16 vCPUs, summing to 6.2 min.", "r²SCAN relaxation in a fixed cell, 6 runs (cell with vacuum): from 14 s (30 atoms, 9 k-points, 4 steps) to 46 s (50 atoms, 6 k-points, 6 steps) on 16 vCPUs (Intel Xeon), summing to 2.8 min.", "r²SCAN single point, 7 runs: from 7 s (10 atoms, 54 k-points) to 25 s (30 atoms, 9 k-points, cell with vacuum) on 4 vCPUs (Intel Xeon), summing to 2.0 min.", "r²SCAN single point, 5 runs (cell with vacuum): from 11 s (30 atoms, 9 k-points) to 20 s (40 atoms, 15 k-points) on 16 vCPUs (Intel Xeon), summing to 80 s.", "r²SCAN single point with band energies, 3 runs (cell with vacuum): from 47 s (40 atoms, 15 k-points, bands at 22 k-points) to 52 s (50 atoms, 9 k-points, bands at 20 k-points) on 16 vCPUs (Intel Xeon), summing to 2.5 min.", "r²SCAN single point with band energies, 2 runs (10 atoms, 36 k-points, bands at 1 k-point): 13 s each on 4 vCPUs (Intel Xeon).", "HSE06 single point with band energies (10 atoms, 36 k-points, bands at 3 k-points): 10 s on 16 vCPUs (Intel Xeon).", "HSE06 single point, 3 runs (30 atoms, cell with vacuum): from 35 s (4 k-points) to 44 s (6 k-points) on 16 vCPUs (Intel Xeon), summing to 2.0 min.", "Together these used 4.2 vCPU-hours.", "These runs were for 3 cuts of its faces together."]}}